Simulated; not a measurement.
{"step": "MoO(CH3)Cl* → Mo(CH3)Cl* + O*", "face": "Mo(110)", "about": "Part of a network of reactions for the thermal atomic layer deposition of Mo on itself. The slab was cut from the crystal at rev-vdW-DF2's lattice (a = 3.149 Å), and is 6.7 Å thick, with its lowest 50% of atoms held. In rev-vdW-DF2's tests of this slab with Cl, CO and an adatom, a finer k-mesh than the energies' moved an energy of adsorption by up to 0.03 eV (1.5%), a wider cell (where the site was the same) by 0.02 eV (0.8%), and more held layers by 0.02 eV (0.9%), where the percentages are of those energies' mean size. ", "method": "Plane-wave PAW DFT in our DFT code. rev-vdW-DF2 made the structures and vibrations, from starts that learned potentials proposed, and r²SCAN+rVV10, optB88-vdW and RPBE are single points on those structures. optB88-vdW is close kin to rev-vdW-DF2, so their agreement shows little, and RPBE has no dispersion, so it binds large fragments too weakly. A star marks what is adsorbed. Each fragment is alone in its cell on a clean face, where a film that grows is crowded and rough. Energies are electronic, with no zero-point energy unless they say so. The slab is Mo64, with its lowest 32 atoms held, in a cell of 1.12 nm² by 25 Å, with a dipole correction. Its k-mesh is 2×2 shifted for structures and 3×3 for energies, which are extrapolated from a Gaussian smearing of 0.2 eV. Each energy had a search for lower electronic states. rev-vdW-DF2's also tested for a magnet, and the other methods have spin only where it found one. Wavenumbers are with the slab held still, so by the reduced mass the stretch of a bond to one of its atoms is too low, by up to about half where that atom is much the lighter. Reactants and products are each at their lowest found, and apart, from runs that aren't among those timed here. Atoms count as bonded within 1.22 times the sum of their covalent radii plus 0.1 Å, and hollows of different stacking aren't told apart.", "search": "The learned potential PET-MAD began 18 scans and 40 guesses with the bonds half made, and refined the lowest, which it also tried at 24 other places. Another learned potential climbed from 32 copies of the lowest tops. DFT tried 3 of the lowest paths, and a lower one may exist. Moves between sites and conformers are taken to be faster than the step. One calculator jumped between all these structures, which is the likely cause of any warning on its trajectory's energy.", "known_errors": ["Against 15 barriers of small molecules on Ru, Rh, Ir and NiAl, derived from measurements (three are those of functionals that match molecular beams, one of them RPBE), the mean absolute error was 0.41 eV (46% of the mean size) in rev-vdW-DF2, 0.50 (55%) in r²SCAN+rVV10, 0.35 (39%) in optB88-vdW and 0.16 (18%) in RPBE. On average rev-vdW-DF2 put the 7 from the gas 0.56 eV (77%) too low, the 5 splittings on the surface 0.29 eV (31%) too low and the 3 recombinations 0.28 eV (22%) too high. In rev-vdW-DF2, 29 differences between them of over 0.2 eV (0.87 on average) were 58% off, and 86% had the right sign. So rev-vdW-DF2 missed our pass mark (0.2 eV and 25%, with differences under 50% off and 85% right in sign). RPBE met it. Trends between faces are barely tested. No measured case had a halogen, a precursor or a large ligand, or was on Mo or a silicide.", "In all 26 whole reactions that were checked against tabulated enthalpies (of metal halides, carbonyls and RuO₄), all four methods put the way from the gaseous precursor to the film too far uphill, by a mean 1.6 to 1.9 eV a molecule (47% to 57% of the mean size). Their spread doesn't show this error, and how it's shared among the steps is unknown.", "A random 162 steps were searched again on PET-MAD alone, about three times as hard and from another seed. In rev-vdW-DF2 its top was over 0.1 eV lower (about 14% of a typical barrier) in 24, and that much higher in 11. Only 10 of the lower ones were converged saddles that lead to the products, and those were at most 0.5 eV lower.", "As a test of the program alone, VASP made r²SCAN+rVV10 single points on the same structures for 1099 steps of smaller fragments without spin. Its barriers differed from our DFT code's by a mean 0.004 eV (0.6% of their mean size), and by at most 0.03."], "outcome": "The top is a saddle that was converged on DFT's forces, with a negative curvature along its mode. DFT relaxations from its two sides gave the structures before and after it. Those could stop at 0.05 eV/Å, so either may be a shelf and no true minimum.", "top_above_the_reactants_eV": {"rev-vdW-DF2": 0.29, "r²SCAN+rVV10": 0.31, "optB88-vdW": 0.23, "RPBE": 0.08, "range": "0.23 eV, 101% of their mean size (0.08 eV without RPBE)"}, "reaction_energy_eV": {"rev-vdW-DF2": -0.78, "r²SCAN+rVV10": -0.73, "optB88-vdW": -0.81, "RPBE": -0.94, "range": "0.21 eV, 26% of their mean size (0.08 eV without RPBE)", "signs": "agree"}, "rates": {"about": "By transition-state theory, at kT/h over the highest in free energy of the top and the two sides, with no tunnelling, diffusion or count of equivalent paths. Where two fragments meet, a constant is per site, and is to be multiplied by both coverages. The adsorbate's atoms vibrate harmonically on a rigid slab, with imaginary modes and those under 50 cm⁻¹ raised to that, which understates the entropy of what is loosely bound.", "°C": [200, 300, 400], "forward": {"rev-vdW-DF2_zero_point_change_to_the_top_eV": -0.01, "rev-vdW-DF2_prefactor_over_the_top_at_300_°C_per_s": "1.8e+13", "log10_rate_constant_per_s": {"rev-vdW-DF2": [10.2, 10.8, 11.2], "r²SCAN+rVV10": [10.0, 10.6, 11.0], "optB88-vdW": [10.8, 11.2, 11.6], "RPBE": [12.5, 12.6, 12.8], "range": [2.5, 2.0, 1.8], "range_without_RPBE": [0.8, 0.6, 0.6]}}, "backward": {"rev-vdW-DF2_zero_point_change_to_the_top_eV": -0.01, "rev-vdW-DF2_prefactor_over_the_top_at_300_°C_per_s": "3.2e+13", "log10_rate_constant_per_s": {"rev-vdW-DF2": [2.2, 4.2, 5.7], "r²SCAN+rVV10": [2.5, 4.5, 5.9], "optB88-vdW": [2.5, 4.4, 5.8], "RPBE": [2.7, 4.7, 6.0], "range": [0.5, 0.5, 0.3], "range_without_RPBE": [0.3, 0.3, 0.2]}}}, "in_rev-vdW-DF2": {"apart": {"MoO(CH3)Cl*": "Mo to 4 Mo; C to 1 Mo; H to 1 Mo; Cl to 3 Mo; O to 3 Mo", "Mo(CH3)Cl*": "Mo to 4 Mo; C to 1 Mo; H to 1 Mo; Cl to 1 Mo", "O*": "O to 3 Mo"}, "along_the_path": {"before": {"eV_against_the_top_on_the_structures_mesh": -0.08, "parting_Mo1–O7_Å": 2.2, "bonded": "Mo to 4 Mo; Cl to 2 Mo; O to 3 Mo"}, "top": {"eV_against_the_top_on_the_structures_mesh": 0.0, "parting_Mo1–O7_Å": 2.75, "bonded": "Mo to 4 Mo; Cl to 2 Mo; O to 3 Mo"}, "after": {"eV_against_the_top_on_the_structures_mesh": -0.17, "parting_Mo1–O7_Å": 3.37, "bonded": "Mo to 4 Mo; Cl to 3 Mo; O to 3 Mo"}}, "at_the_top": {"bonds_to_the_slab_Å": {"Mo1–Mo(s)": [2.47, 2.53, 2.73, 3.39], "Cl6–Mo(s)": [2.58, 2.58], "O7–Mo(s)": [2.03, 2.07, 2.11]}, "own_bonds_Å": {"Mo1–C2": 2.14, "C2–H3": 1.1, "C2–H4": 1.1, "C2–H5": 1.1, "Mo1–Cl6": 2.4}, "bader_charge_e": -1.37, "bader_charges_e": {"Mo1": 0.69, "C2": -0.39, "H3": 0.02, "H4": 0.01, "H5": 0.01, "Cl6": -0.6, "O7": -1.09}, "work_function_eV": {"clean": 4.84, "with_it": 4.74}, "d_band_centre_of_the_bonded_atoms_when_clean_eV": -0.21, "largest_move_of_a_slab_atom_Å": 0.15, "wavenumbers_cm-1": "11i 51 57 92 128 153 186 192 276 297 358 451 453 485 503 1081 1352 1357 2903 2986 3004", "structure_Å": "Mo1 0.00 0.00 1.95; C2 -0.95 0.12 3.86; H3 -1.64 0.99 3.86; H4 -1.54 -0.80 4.00; H5 -0.22 0.23 4.67; Cl6 2.38 0.16 2.20; O7 -2.65 0.34 1.29; Mo(s) -1.18 1.30 0.12; Mo(s) -0.26 -1.45 -0.04; Mo(s) 1.48 1.35 0.09; Mo(s) 2.51 -1.32 0.09; Mo(s) -3.97 1.33 0.05; Mo(s) -2.97 -1.28 0.11"}}, "run_times": ["a search for a fragment's poses with the learned potential PET-MAD (71 atoms): 444 s on 16 vCPUs (AMD EPYC).", "a search for a step's saddles with the learned potential PET-MAD (71 atoms): 727 s on 16 vCPUs (AMD EPYC).", "rev-vdW-DF2 search for a saddle and its ends in our DFT code, with the learned potential PET-MAD choosing the steps (71 atoms): 1,266 s on 16 vCPUs (AMD EPYC).", "rev-vdW-DF2 relaxation of a slab in our DFT code (64 atoms): 29 s on 16 vCPUs (AMD EPYC).", "rev-vdW-DF2 single point on a slab in our DFT code, with a search for lower electronic states, 3 runs (64 to 71 atoms): 20 to 673 s each on 16 vCPUs (AMD EPYC, Intel Xeon).", "r²SCAN+rVV10 single point on a slab in our DFT code, with a search for lower electronic states, 2 runs (64 to 71 atoms): 166 to 586 s each on 16 vCPUs (AMD EPYC, Intel Xeon).", "optB88-vdW single point on a slab in our DFT code, with a search for lower electronic states, 2 runs (64 to 71 atoms): 41 to 104 s each on 16 vCPUs (AMD EPYC, Intel Xeon).", "RPBE single point on a slab in our DFT code, with a search for lower electronic states, 2 runs (64 to 71 atoms): 45 to 48 s each on 16 vCPUs (AMD EPYC).", "searches for saddles and their ends with a learned potential, and not DFT (71 atoms): 16 s on one shared H100.", "rev-vdW-DF2 force constants of an adsorbate by finite differences in our DFT code, 2 runs (71 atoms): 351 to 375 s each on 16 vCPUs (AMD EPYC)."]}